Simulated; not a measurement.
{"formula": "Bi14Mo5O36", "space_group": "C2", "property": "electric field gradients and quadrupole couplings", "method": {"name": "r²SCAN", "program": "dft", "known_error": "In our tests on 74 crystals, 83 quadrupole couplings of various elements lay typically 10% from the measured ones, and within 25% four times in five, though small ones can be far off."}, "notes": ["The gradients are for atoms at rest. Vzz is the tensor's principal value of largest size. A coupling is the size of eQVzz/h, for the isotope's tabulated quadrupole moment Q (Stone, IAEA, INDC(NDS)-0833, 2021, and for Bi arXiv:2503.19488). A site's number counts its element's sites in the structure's order. The gradients are calculated with harder PAW data than usual, which can change the gradients at elements other than Bi by about a tenth.", "Spin–orbit coupling is left out, which can move the gradients at and beside Bi. In our tests it moved some heavy elements' by next to nothing, and Bi's in Bi₂Se₃ by over half."], "caution": "Some of these results are doubtful; see the notes after them.", "values": {"sites": {"Bi1": {"Vzz_1e21_V_per_m2": -24.9, "asymmetry": 0.77, "Vzz_axis": "at 29° to its shortest bond (to O)", "isotope": "209Bi", "quadrupole_coupling_size_MHz": 254, "highest_NQR_line_MHz": 40.3}, "Bi2": {"Vzz_1e21_V_per_m2": -27.8, "asymmetry": 0.99, "isotope": "209Bi", "quadrupole_coupling_size_MHz": 284, "highest_NQR_line_MHz": 43.3}, "Bi3": {"Vzz_1e21_V_per_m2": 22.0, "asymmetry": 0.92, "Vzz_axis": "at 64° to its shortest bond (to O)", "isotope": "209Bi", "quadrupole_coupling_size_MHz": 225, "highest_NQR_line_MHz": 34.7}, "Bi4": {"Vzz_1e21_V_per_m2": -33.4, "asymmetry": 0.66, "Vzz_axis": "at 17° to its shortest bond (to O)", "isotope": "209Bi", "quadrupole_coupling_size_MHz": 341, "highest_NQR_line_MHz": 54.7}, "Bi5": {"Vzz_1e21_V_per_m2": 38.7, "asymmetry": 0.78, "Vzz_axis": "at 84° to its shortest bond (to O)", "isotope": "209Bi", "quadrupole_coupling_size_MHz": 395, "highest_NQR_line_MHz": 62.5}, "Bi6": {"Vzz_1e21_V_per_m2": -45.2, "asymmetry": 0.43, "Vzz_axis": "at 38° to its shortest bond (to O)", "isotope": "209Bi", "quadrupole_coupling_size_MHz": 462, "highest_NQR_line_MHz": 75.8}, "Bi7": {"Vzz_1e21_V_per_m2": -67.8, "asymmetry": 0.26, "Vzz_axis": "at 28° to its shortest bond (to O)", "isotope": "209Bi", "quadrupole_coupling_size_MHz": 692, "highest_NQR_line_MHz": 115}, "Mo1": {"Vzz_1e21_V_per_m2": -5.62, "asymmetry": 0.07, "isotope": "95Mo", "quadrupole_coupling_size_MHz": 2.99, "highest_NQR_line_MHz": 0.897}, "Mo2": {"Vzz_1e21_V_per_m2": -10.9, "asymmetry": 0.25, "isotope": "95Mo", "quadrupole_coupling_size_MHz": 5.8, "highest_NQR_line_MHz": 1.72}, "Mo3": {"Vzz_1e21_V_per_m2": -20.4, "asymmetry": 0.05, "isotope": "95Mo", "quadrupole_coupling_size_MHz": 10.9, "highest_NQR_line_MHz": 3.26}, "O1": {"Vzz_1e21_V_per_m2": -2.47, "asymmetry": 0.49, "isotope": "17O", "quadrupole_coupling_size_MHz": 1.53, "highest_NQR_line_MHz": 0.44}, "O2": {"Vzz_1e21_V_per_m2": -2.73, "asymmetry": 0.69, "isotope": "17O", "quadrupole_coupling_size_MHz": 1.69, "highest_NQR_line_MHz": 0.471}, "O3": {"Vzz_1e21_V_per_m2": 2.34, "asymmetry": 0.96, "isotope": "17O", "quadrupole_coupling_size_MHz": 1.45, "highest_NQR_line_MHz": 0.386}, "O4": {"Vzz_1e21_V_per_m2": 1.96, "asymmetry": 0.6, "isotope": "17O", "quadrupole_coupling_size_MHz": 1.21, "highest_NQR_line_MHz": 0.342}, "O5": {"Vzz_1e21_V_per_m2": -2.88, "asymmetry": 0.88, "isotope": "17O", "quadrupole_coupling_size_MHz": 1.78, "highest_NQR_line_MHz": 0.481}, "O6": {"Vzz_1e21_V_per_m2": 2.81, "asymmetry": 0.64, "isotope": "17O", "quadrupole_coupling_size_MHz": 1.74, "highest_NQR_line_MHz": 0.49}, "O7": {"Vzz_1e21_V_per_m2": -3.36, "asymmetry": 0.36, "isotope": "17O", "quadrupole_coupling_size_MHz": 2.08, "highest_NQR_line_MHz": 0.609}, "O8": {"Vzz_1e21_V_per_m2": 2.05, "asymmetry": 0.71, "isotope": "17O", "quadrupole_coupling_size_MHz": 1.27, "highest_NQR_line_MHz": 0.352}, "O9": {"Vzz_1e21_V_per_m2": -1.62, "asymmetry": 0.87, "isotope": "17O", "quadrupole_coupling_size_MHz": 1.0, "highest_NQR_line_MHz": 0.271}, "O10": {"Vzz_1e21_V_per_m2": 2.54, "asymmetry": 0.18, "isotope": "17O", "quadrupole_coupling_size_MHz": 1.57, "highest_NQR_line_MHz": 0.468}, "O11": {"Vzz_1e21_V_per_m2": 3.55, "asymmetry": 0.45, "isotope": "17O", "quadrupole_coupling_size_MHz": 2.2, "highest_NQR_line_MHz": 0.635}, "O12": {"Vzz_1e21_V_per_m2": -5.07, "asymmetry": 0.61, "isotope": "17O", "quadrupole_coupling_size_MHz": 3.14, "highest_NQR_line_MHz": 0.885}, "O13": {"Vzz_1e21_V_per_m2": 1.74, "asymmetry": 0.54, "isotope": "17O", "quadrupole_coupling_size_MHz": 1.07, "highest_NQR_line_MHz": 0.307}, "O14": {"Vzz_1e21_V_per_m2": 3.68, "asymmetry": 0.75, "isotope": "17O", "quadrupole_coupling_size_MHz": 2.27, "highest_NQR_line_MHz": 0.627}, "O15": {"Vzz_1e21_V_per_m2": 2.39, "asymmetry": 0.54, "isotope": "17O", "quadrupole_coupling_size_MHz": 1.48, "highest_NQR_line_MHz": 0.422}, "O16": {"Vzz_1e21_V_per_m2": 2.16, "asymmetry": 0.7, "isotope": "17O", "quadrupole_coupling_size_MHz": 1.34, "highest_NQR_line_MHz": 0.372}, "O17": {"Vzz_1e21_V_per_m2": -6.57, "asymmetry": 0.79, "isotope": "17O", "quadrupole_coupling_size_MHz": 4.07, "highest_NQR_line_MHz": 1.11}, "O18": {"Vzz_1e21_V_per_m2": -5.81, "asymmetry": 0.89, "isotope": "17O", "quadrupole_coupling_size_MHz": 3.59, "highest_NQR_line_MHz": 0.968}, "O19": {"Vzz_1e21_V_per_m2": -5.47, "asymmetry": 0.55, "isotope": "17O", "quadrupole_coupling_size_MHz": 3.39, "highest_NQR_line_MHz": 0.965}}}, "structure": {"cell": {"a": 34.482, "b": 5.665, "c": 8.664, "beta": 99.48}, "sites": [["Bi", "4c", 0.0263, 0, 0.327], ["Bi", "4c", 0.0518, 0.5, 0.6067], ["Bi", "4c", 0.1049, 0.4772, 0.2676], ["Bi", "4c", 0.1301, 0.9735, 0.557], ["Bi", "4c", 0.1805, 0.0077, 0.2252], ["Bi", "4c", 0.2101, 0.5616, 0.5322], ["Bi", "4c", 0.2414, 0.0032, 0.8111], ["Mo", "2a", 0, 0.4906, 0], ["Mo", "4c", 0.0813, 0.9862, 0.94], ["Mo", "4c", 0.1611, 0.5157, 0.9007], ["O", "2b", 0, 0.2136, 0.5], ["O", "2b", 0, 0.7106, 0.5], ["O", "4c", 0.0137, 0.3199, 0.8451], ["O", "4c", 0.0393, 0.6707, 0.0896], ["O", "4c", 0.0451, 0.8552, 0.7942], ["O", "4c", 0.0683, 0.1389, 0.1049], ["O", "4c", 0.0733, 0.2666, 0.4287], ["O", "4c", 0.0764, 0.7555, 0.4466], ["O", "4c", 0.1052, 0.1895, 0.8351], ["O", "4c", 0.1181, 0.7768, 0.0165], ["O", "4c", 0.1282, 0.6139, 0.7291], ["O", "4c", 0.1497, 0.2128, 0.3777], ["O", "4c", 0.1525, 0.7272, 0.3924], ["O", "4c", 0.1559, 0.3711, 0.0839], ["O", "4c", 0.1918, 0.3157, 0.819], ["O", "4c", 0.195, 0.7467, 0.9577], ["O", "4c", 0.198, 0.9095, 0.6251], ["O", "4c", 0.2317, 0.7313, 0.3422], ["O", "4c", 0.2329, 0.2142, 0.3064]], "relaxed_in": "r²SCAN", "starting_structure": "a calculated one from the Materials Project"}, "ground_state": {"method": "r²SCAN", "program": "dft", "energy_above_hull_meV_per_atom": 1, "magnetic_order": "none"}, "notes_on_the_results": {"notes": ["By Löwdin's projections, Bi5's p orbital along the axis of Vzz holds 0.50 electrons, and the two across it 0.56 each on average; Bi6's p orbital along the axis of Vzz holds 0.64 electrons, and the two across it 0.50 each on average; Bi7's p orbital along the axis of Vzz holds 0.70 electrons, and the two across it 0.51 each on average. These counts move charge from anions to cations, so they compare only between sites with like neighbours, and to about 0.03 electron. In our tests an imbalance of under 0.2 electron followed the gradient poorly.", "Where the asymmetry is near 1, Vzz's sign and axis say little.", "The remaining notes are on the crystal's structure and ground state.", "Without spin–orbit coupling, a wide gap in r²SCAN of an oxide of Bi is typically within about 10% of the measured edge of absorption."]}, "run_times": {"this_property": ["r²SCAN single point with electric field gradients (55 atoms, 60 k-points, 800 eV cutoff): 3.2 min on 16 vCPUs (AMD EPYC).", "r²SCAN single point (55 atoms, 60 k-points): 72 s on 16 vCPUs (AMD EPYC).", "Together these used 71 vCPU-minutes."]}}